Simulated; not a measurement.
{"formula": "CaNiOs2O8", "space_group": "Cmmm", "property": "electric field gradients and quadrupole couplings", "method": {"name": "r²SCAN+U (U = 2.4 eV on Ni)", "program": "our DFT code", "known_error": "These runs use our DFT code's usual PAW data, as the ground state did."}, "notes": ["The gradients are for atoms at rest. Vzz is the tensor's principal value of largest size. A coupling is the size of eQVzz/h, for the isotope's tabulated quadrupole moment Q (Stone, IAEA, INDC(NDS)-0833, 2021). A site's number counts its element's sites in the structure's order.", "Spin–orbit coupling is left out, which can move the gradients at and beside Os. In our tests it moved some heavy elements' by next to nothing, and Bi's in Bi₂Se₃ by over half.", "We haven't compared a gradient at Os with measurement, so the known error doesn't cover it.", "The gradients are those of the magnetic state, whose order, uneven filling of the orbitals or slight distortion can give a site a gradient or an asymmetry that the structure's symmetry forbids. Where it makes a site's atoms differ, the largest is given. An NQR line leaves out the hyperfine field of that order, which would split it.", "The remaining notes are on the crystal's structure and ground state.", "r²SCAN+U can choose the wrong magnetic order, or give one to a crystal that really has none."], "caution": "Some of these results are doubtful; see the notes after them.", "values": {"sites": {"Ca": {"Vzz_1e21_V_per_m2": 2.08, "asymmetry": 0.9, "isotope": "43Ca", "quadrupole_coupling_size_MHz": 2.05, "highest_NQR_line_MHz": 0.401}, "Ni": {"Vzz_1e21_V_per_m2": -1.2, "asymmetry": 0.33, "isotope": "61Ni", "quadrupole_coupling_size_MHz": 4.7, "highest_NQR_line_MHz": 2.39}, "Os": {"Vzz_1e21_V_per_m2": 17.3, "asymmetry": 0.19, "Vzz_axis": "along b", "isotope": "189Os", "quadrupole_coupling_size_MHz": 361, "highest_NQR_line_MHz": 181}, "O1": {"Vzz_1e21_V_per_m2": 6.83, "asymmetry": 0.05, "isotope": "17O", "quadrupole_coupling_size_MHz": 4.22, "highest_NQR_line_MHz": 1.27}, "O2": {"Vzz_1e21_V_per_m2": -8.51, "asymmetry": 0.41, "isotope": "17O", "quadrupole_coupling_size_MHz": 5.27, "highest_NQR_line_MHz": 1.53}, "O3": {"Vzz_1e21_V_per_m2": -2.28, "asymmetry": 0.24, "isotope": "17O", "quadrupole_coupling_size_MHz": 1.41, "highest_NQR_line_MHz": 0.418}}}, "structure": {"cell": {"a": 6.537, "b": 6.793, "c": 6.268}, "sites": [["Ca", "2a", 0, 0, 0], ["Ni", "2d", 0, 0, 0.5], ["Os", "4l", 0, 0.5, 0.257], ["O", "4i", 0, 0.3296, 0], ["O", "4j", 0, 0.3097, 0.5], ["O", "8o", 0.2245, 0, 0.2734]], "relaxed_in": "r²SCAN+U (U = 2.4 eV on Ni)", "starting_structure": "a calculated one from the Alexandria database"}, "ground_state": {"method": "r²SCAN+U", "program": "our DFT code", "energy_above_hull_meV_per_atom": 58, "magnetic_order": "antiferromagnetic"}, "notes_on_the_results": {"notes": ["By Löwdin's projections in our DFT code, Os's d orbitals hold 5.65 electrons, and dxy + dx²−y² − (dxz + dyz)/2 − dz² is −0.42, with z along the axis of Vzz. These counts move charge from anions to cations, so they compare only between sites with like neighbours, and to about 0.03 electron. A positive imbalance makes Vzz more positive, but uneven p orbitals, which aren't counted, often outweigh it.", "The gradient at Ni is less sure than the known error says. In our repeats of gradients over 0.3 × 10²¹ V/m² that passed our other checks, our DFT code's and VASP's sizes differed by over a quarter at 17 of 48 sites of Ni, against 4% of the sites of most other elements.", "At Ca, Ni, O1, O2 and O3, a coarser mesh of k-points may change the gradient by up to a quarter, or by 0.04 × 10²¹ V/m² where it is small.", "Where the asymmetry is near 1, Vzz's sign and axis say little.", "The remaining notes are on the crystal's structure and ground state.", "The electrons with a U may settle in several states, and this is the lowest that a search found in this cell.", "The crystal comes out as a metal with its U, which suits insulators: a U favours moments, and an order of charges or orbitals that would open a gap can be missed."]}, "run_times": {"this_property": ["Our DFT code, r²SCAN+U single point with electric field gradients (24 atoms, 686 k-points, spin-polarised): 40 s on 16 vCPUs (Intel Xeon).", "Our DFT code, r²SCAN+U single point with electric field gradients on a coarser k-mesh as a check (24 atoms, 336 k-points, spin-polarised): 62 s on 16 vCPUs (Intel Xeon).", "Our DFT code, r²SCAN+U single point (24 atoms, 384 k-points, spin-polarised): 63 s on 16 vCPUs (Intel Xeon).", "Together these used 44 vCPU-minutes."]}}